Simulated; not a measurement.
{"formula": "Li2TaO3", "space_group": "C2/m", "property": "large polarons", "method": {"name": "r²SCAN, by Fröhlich's model and Feynman's solution of it, from the band masses, the Born charges and the vibrations at Γ", "program": "dft", "known_error": "In our tests on six simple semiconductors and halides, the electrons' coupling lay within 20% of the value that follows from measurements in five (listed by Devreese, arXiv:cond-mat/0004497) and was half of it in CuCl (whose measured phonon we took from memory), and holes, edges of d or f bands and compounds of Pb, Bi or Po weren't tested."}, "notes": ["Spin–orbit coupling is left out. Where an edge is made of the levels of Ta, other than s levels, it can change that carrier's mass severalfold, and the other values change with the mass.", "Masses are in electron masses, at the polar phonons' energy from each band edge, and α is the Fröhlich coupling. The model leaves out short-range forces, which can trap a carrier whatever its α.", "Here k is in the reciprocal vectors of the cell that is given."], "caution": "Some of these results are doubtful; see the notes after them.", "structure": {"cell": {"a": 5.231, "b": 8.78, "c": 5.247, "beta": 108.02}, "sites": [["Li", "2a", 0, 0, 0], ["Li", "2d", 0, 0.5, 0.5], ["Li", "4g", 0, 0.3443, 0], ["Ta", "4h", 0, 0.15, 0.5], ["O", "4i", 0.2545, 0, 0.765], ["O", "8j", 0.2365, 0.1743, 0.274]], "relaxed_in": "r²SCAN", "starting_structure": "a calculated one from the Alexandria database"}, "values": {"electron_frohlich_coupling": 3.18, "electron_polaron_binding_meV": 219, "electron_polaron_mass_m_e": 3.8, "hole_frohlich_coupling": 3.45, "hole_polaron_binding_meV": 241, "hole_polaron_mass_m_e": 4.3, "mean_longitudinal_polar_phonon_meV": 66}, "ground_state": {"method": "r²SCAN", "program": "dft", "energy_above_hull_meV_per_atom": 103, "magnetic_order": "none"}, "notes_on_the_results": {"notes": ["ε∞ is 4.92 and ε₀ is 21.1, and 1/ε∞ − 1/ε₀, as a mean over directions, is 0.160. The longitudinal polar modes that screen most lie between 41 and 90 meV.", "Electrons, at the zone-boundary point k = (0.5, 0.5, −0.5): the conductivity mass is 1.8, and α uses ⟨√m⟩² = 1.9. Summed over the polar modes, α is 3.18, and with a mean phonon of 66 meV the length √(ħ/2mω) is 5.5 Å. The polaron is bound by 219 meV, and its mass is 3.8. By direction and band, the masses run from about 1.3 to 4.0 or more, so one mass stands for them only roughly. So heavy a carrier, with so short a length, may really be a small polaron, which this model doesn't describe.", "Holes, at the zone-boundary point k = (0, 0, 0.5): the conductivity mass is 1.8, and α uses ⟨√m⟩² = 2.0. Summed over the polar modes, α is 3.45, and with a mean phonon of 67 meV the length √(ħ/2mω) is 5.3 Å. The polaron is bound by 241 meV, and its mass is 4.3. With the band's anisotropy, the coupling is taken to add to the polaron's mass as α = 3.92 would in a round band. By direction and band, the masses run from about 1.2 to 7.5 or more, so one mass stands for them only roughly. So heavy a carrier, with so short a length, may really be a small polaron, which this model doesn't describe.", "With so narrow a calculated gap, ε∞ and a light band's mass can be far off, and the polarons' values with them.", "The remaining notes are on the crystal's structure and ground state.", "At its size, the gap in r²SCAN is typically 20 to 40% too narrow, by our tests, and can be under half the real one."]}, "run_times": {"this_property": ["r²SCAN DFPT Γ-point phonons, permittivity and Born charges with their ground state (12 atoms, 192 k-points, further k-points of its own for the field's response): 30 s on 16 vCPUs (AMD EPYC).", "r²SCAN DFPT Γ-point phonons with their ground state (12 atoms, 768 k-points): 58 s on 16 vCPUs (AMD EPYC).", "r²SCAN single point with band energies, 2 runs (12 atoms, 192 k-points): 6 s (bands at 189 k-points) and 8 s (bands at 105 k-points) on 16 vCPUs.", "r²SCAN single point with band energies (12 atoms, 192 k-points, bands at 8 k-points): 9 s on 4 vCPUs (AMD EPYC).", "Together these used 28 vCPU-minutes."]}}